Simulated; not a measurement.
{"formula": "C4H5LiO6", "space_group": "P2_1", "property": "Raman spectrum", "method": {"name": "harmonic modes at Γ, from force constants by displacements in r²SCAN+rVV10, and Born charges and Raman tensors by perturbation theory in r²SCAN, with Placzek's formula for a powder's areas at 532 nm and 300 K, off resonance", "program": "The DFT code, with our own scripts for the modes, their symmetries and their areas", "known_error": "In our tests on 40 insulators, half of 110 measured Raman lines were met within 1.4%, and nine in ten within 7%; the line of largest area was the one that is measured strongest in 8 of 10 crystals (whose spectra we took from memory), and no efficiency was set against a measured one."}, "notes": ["Strongest means of largest area. Widths aren't calculated, and a narrow line may stand taller.", "Only a few kinds of bond are examined in naming a mode's motion, so it may also stretch others.", "Stability away from Γ wasn't calculated.", "The remaining notes are on the crystal's structure and ground state.", "The gap in r²SCAN+rVV10 is typically 20 to 30% too narrow, by our tests."], "caution": "Some of these results are doubtful; see the notes after them.", "values": {"lines_allowed_by_symmetry": 93, "strongest_line_cm-1": 2840, "strongest_line_percent_of_area": 11, "strongest_line_efficiency_1e-9_per_cm_per_sr": 38, "total_efficiency_1e-9_per_cm_per_sr": 340, "lines": [{"frequency_cm-1": 48, "symmetry": "A", "area_percent_of_strongest": null, "kinetic_energy_and_motion": "O 64%, C 30%; shifts C₄H₅O₆ groups"}, {"frequency_cm-1": 66, "symmetry": "A", "area_percent_of_strongest": 10, "kinetic_energy_and_motion": "O 70%, C 26%; shifts C₄H₅O₆ groups"}, {"frequency_cm-1": 70, "symmetry": "B", "area_percent_of_strongest": 87, "kinetic_energy_and_motion": "O 91%; turns C₄H₅O₆ groups"}, {"frequency_cm-1": 100, "symmetry": "B", "area_percent_of_strongest": 10, "kinetic_energy_and_motion": "O 78%, C 17%"}, {"frequency_cm-1": 108, "symmetry": "A", "area_percent_of_strongest": 32, "kinetic_energy_and_motion": "O 94%; bends C₄H₅O₆ groups"}, {"frequency_cm-1": 113, "symmetry": "B", "area_percent_of_strongest": 6, "kinetic_energy_and_motion": "O 83%"}, {"frequency_cm-1": 125, "symmetry": "A", "area_percent_of_strongest": 4, "kinetic_energy_and_motion": "O 77%; bends C₄H₅O₆ groups"}, {"frequency_cm-1": 127, "symmetry": "A", "area_percent_of_strongest": 7, "kinetic_energy_and_motion": "O 77%, C 18%; turns C₄H₅O₆ groups"}, {"frequency_cm-1": 134, "symmetry": "B", "area_percent_of_strongest": "<1", "kinetic_energy_and_motion": "O 82%; bends C₄H₅O₆ groups"}, {"frequency_cm-1": 152, "symmetry": "B", "area_percent_of_strongest": "<1", "kinetic_energy_and_motion": "O 85%; turns C₄H₅O₆ groups"}, {"frequency_cm-1": 160, "symmetry": "A", "area_percent_of_strongest": 11, "kinetic_energy_and_motion": "O 79%, C 15%; bends C₄H₅O₆ groups"}, {"frequency_cm-1": 169, "symmetry": "A", "area_percent_of_strongest": 12, "kinetic_energy_and_motion": "O 86%; turns C₄H₅O₆ groups"}, {"frequency_cm-1": 183, "symmetry": "B", "area_percent_of_strongest": 1, "kinetic_energy_and_motion": "O 63%, C 26%; bends C₄H₅O₆ groups"}, {"frequency_cm-1": 189, "symmetry": "A", "area_percent_of_strongest": 9, "kinetic_energy_and_motion": "O 73%, C 15%; bends C₄H₅O₆ groups"}, {"frequency_cm-1": 194, "symmetry": "B", "area_percent_of_strongest": 7, "kinetic_energy_and_motion": "O 80%"}, {"frequency_cm-1": 215, "symmetry": "B", "area_percent_of_strongest": 7, "kinetic_energy_and_motion": "O 76%, C 16%; bends C₄H₅O₆ groups"}, {"frequency_cm-1": 250, "symmetry": "A", "area_percent_of_strongest": 4, "kinetic_energy_and_motion": "O 76%; bends C₄H₅O₆ groups"}, {"frequency_cm-1": 273, "symmetry": "B", "area_percent_of_strongest": 2, "kinetic_energy_and_motion": "O 78%; bends C₄H₅O₆ groups"}, {"frequency_cm-1": 275, "symmetry": "A", "area_percent_of_strongest": 4, "kinetic_energy_and_motion": "O 81%; bends C₄H₅O₆ groups"}, {"frequency_cm-1": 308, "symmetry": "A", "area_percent_of_strongest": 2, "kinetic_energy_and_motion": "O 79%; bends C₄H₅O₆ groups"}, {"frequency_cm-1": 309, "symmetry": "B", "area_percent_of_strongest": "<1", "kinetic_energy_and_motion": "O 78%; bends C₄H₅O₆ groups"}, {"frequency_cm-1": 320, "symmetry": "A", "area_percent_of_strongest": 2, "kinetic_energy_and_motion": "O 84%; bends C₄H₅O₆ groups"}, {"frequency_cm-1": 325, "symmetry": "B", "area_percent_of_strongest": "<1", "kinetic_energy_and_motion": "O 73%; bends C₄H₅O₆ groups"}, {"frequency_cm-1": 351, "symmetry": "A", "area_percent_of_strongest": 2, "kinetic_energy_and_motion": "Li 70%, O 21%"}, {"frequency_cm-1": 361, "symmetry": "B", "area_percent_of_strongest": "<1", "kinetic_energy_and_motion": "Li 64%, O 27%"}, {"frequency_cm-1": 406, "symmetry": "A", "area_percent_of_strongest": 6, "kinetic_energy_and_motion": "O 66%, Li 17%; bends C₄H₅O₆ groups"}, {"frequency_cm-1": 410, "symmetry": "B", "area_percent_of_strongest": "<1", "kinetic_energy_and_motion": "O 68%, Li 17%; bends C₄H₅O₆ groups"}, {"frequency_cm-1": 438, "symmetry": "B", "area_percent_of_strongest": 1, "kinetic_energy_and_motion": "Li 65%, O 28%"}, {"frequency_cm-1": 444, "symmetry": "A", "area_percent_of_strongest": 1, "kinetic_energy_and_motion": "Li 61%, O 30%"}, {"frequency_cm-1": 468, "symmetry": "A", "area_percent_of_strongest": 2, "kinetic_energy_and_motion": "Li 58%, O 25%"}, {"frequency_cm-1": 490, "symmetry": "B", "area_percent_of_strongest": "<1", "kinetic_energy_and_motion": "O 53%, Li 35%; bends C₄H₅O₆ groups"}, {"frequency_cm-1": 502, "symmetry": "A", "area_percent_of_strongest": 3, "kinetic_energy_and_motion": "O 52%, Li 23%, C 20%; bends C₄H₅O₆ groups"}, {"frequency_cm-1": 519, "symmetry": "B", "area_percent_of_strongest": "<1", "kinetic_energy_and_motion": "Li 41%, O 39%, C 16%"}, {"frequency_cm-1": 557, "symmetry": "A", "area_percent_of_strongest": 10, "kinetic_energy_and_motion": "O 64%, C 18%; bends C₄H₅O₆ groups"}, {"frequency_cm-1": 558, "symmetry": "B", "area_percent_of_strongest": 6, "kinetic_energy_and_motion": "O 58%, C 21%; bends C₄H₅O₆ groups"}, {"frequency_cm-1": 613, "symmetry": "B", "area_percent_of_strongest": 1, "kinetic_energy_and_motion": "C 48%, O 41%; bends C₄H₅O₆ groups"}, {"frequency_cm-1": 613, "symmetry": "A", "area_percent_of_strongest": 2, "kinetic_energy_and_motion": "C 49%, O 44%; bends C₄H₅O₆ groups"}, {"frequency_cm-1": 624, "symmetry": "A", "area_percent_of_strongest": 15, "kinetic_energy_and_motion": "C 58%, O 31%; bends C₄H₅O₆ groups"}, {"frequency_cm-1": 625, "symmetry": "B", "area_percent_of_strongest": 3, "kinetic_energy_and_motion": "C 58%, O 30%; bends C₄H₅O₆ groups"}, {"frequency_cm-1": 699, "symmetry": "B", "area_percent_of_strongest": 1, "kinetic_energy_and_motion": "H 77%; bends C₄H₅O₆ groups"}, {"frequency_cm-1": 702, "symmetry": "A", "area_percent_of_strongest": 5, "kinetic_energy_and_motion": "H 40%, C 29%, O 29%; bends C₄H₅O₆ groups"}, {"frequency_cm-1": 707, "symmetry": "B", "area_percent_of_strongest": 1, "kinetic_energy_and_motion": "C 44%, O 39%, H 16%; bends C₄H₅O₆ groups"}, {"frequency_cm-1": 720, "symmetry": "A", "area_percent_of_strongest": 6, "kinetic_energy_and_motion": "H 56%, C 23%, O 18%; bends C₄H₅O₆ groups"}, {"frequency_cm-1": 764, "symmetry": "A", "area_percent_of_strongest": 15, "kinetic_energy_and_motion": "H 72%, O 15%; bends C₄H₅O₆ groups"}, {"frequency_cm-1": 769, "symmetry": "B", "area_percent_of_strongest": "<1", "kinetic_energy_and_motion": "H 78%; bends C₄H₅O₆ groups"}, {"frequency_cm-1": 794, "symmetry": "A", "area_percent_of_strongest": 17, "kinetic_energy_and_motion": "O 40%, C 30%, H 29%; bends C₄H₅O₆ groups"}, {"frequency_cm-1": 798, "symmetry": "B", "area_percent_of_strongest": "<1", "kinetic_energy_and_motion": "O 43%, C 30%, H 27%; bends C₄H₅O₆ groups"}, {"frequency_cm-1": 842, "symmetry": "B", "area_percent_of_strongest": 2, "kinetic_energy_and_motion": "C 62%, O 23%; bends C₄H₅O₆ groups"}, {"frequency_cm-1": 847, "symmetry": "A", "area_percent_of_strongest": 3, "kinetic_energy_and_motion": "C 63%, O 23%; bends C₄H₅O₆ groups"}, {"frequency_cm-1": 908, "symmetry": "A", "area_percent_of_strongest": 22, "kinetic_energy_and_motion": "C 59%, H 21%, O 19%"}, {"frequency_cm-1": 910, "symmetry": "B", "area_percent_of_strongest": "<1", "kinetic_energy_and_motion": "C 59%, H 22%, O 19%"}, {"frequency_cm-1": 919, "symmetry": "A", "area_percent_of_strongest": 1, "kinetic_energy_and_motion": "O 45%, C 44%; stretches C–C"}, {"frequency_cm-1": 921, "symmetry": "B", "area_percent_of_strongest": 2, "kinetic_energy_and_motion": "O 45%, C 44%; stretches C–C"}, {"frequency_cm-1": 993, "symmetry": "A", "area_percent_of_strongest": 18, "kinetic_energy_and_motion": "C 52%, H 28%, O 20%"}, {"frequency_cm-1": 998, "symmetry": "B", "area_percent_of_strongest": 2, "kinetic_energy_and_motion": "C 56%, H 24%, O 20%"}, {"frequency_cm-1": 1054, "symmetry": "A", "area_percent_of_strongest": 2, "kinetic_energy_and_motion": "H 78%; bends C₄H₅O₆ groups"}, {"frequency_cm-1": 1062, "symmetry": "B", "area_percent_of_strongest": "<1", "kinetic_energy_and_motion": "H 89%; bends C₄H₅O₆ groups"}, {"frequency_cm-1": 1083, "symmetry": "A", "area_percent_of_strongest": "<1", "kinetic_energy_and_motion": "C 45%, O 31%, H 24%; stretches C–O"}, {"frequency_cm-1": 1088, "symmetry": "B", "area_percent_of_strongest": 5, "kinetic_energy_and_motion": "C 48%, O 33%, H 18%; stretches C–O"}, {"frequency_cm-1": 1125, "symmetry": "A", "area_percent_of_strongest": 11, "kinetic_energy_and_motion": "C 63%, O 29%; stretches C–O"}, {"frequency_cm-1": 1127, "symmetry": "B", "area_percent_of_strongest": 2, "kinetic_energy_and_motion": "C 64%, O 28%; stretches C–O"}, {"frequency_cm-1": 1227, "symmetry": "A", "area_percent_of_strongest": 11, "kinetic_energy_and_motion": "H 80%, C 16%; bends C₄H₅O₆ groups"}, {"frequency_cm-1": 1237, "symmetry": "B", "area_percent_of_strongest": 5, "kinetic_energy_and_motion": "H 77%, C 19%; bends C₄H₅O₆ groups"}, {"frequency_cm-1": 1258, "symmetry": "B", "area_percent_of_strongest": "<1", "kinetic_energy_and_motion": "H 78%, C 20%; bends C₄H₅O₆ groups"}, {"frequency_cm-1": 1259, "symmetry": "A", "area_percent_of_strongest": 10, "kinetic_energy_and_motion": "H 78%, C 20%; bends C₄H₅O₆ groups"}, {"frequency_cm-1": 1298, "symmetry": "B", "area_percent_of_strongest": 2, "kinetic_energy_and_motion": "C 34%, H 34%, O 32%; stretches C–O"}, {"frequency_cm-1": 1299, "symmetry": "A", "area_percent_of_strongest": 8, "kinetic_energy_and_motion": "C 36%, O 32%, H 32%; stretches C–O"}, {"frequency_cm-1": 1318, "symmetry": "A", "area_percent_of_strongest": 7, "kinetic_energy_and_motion": "H 68%, C 27%; bends C₄H₅O₆ groups"}, {"frequency_cm-1": 1323, "symmetry": "B", "area_percent_of_strongest": 1, "kinetic_energy_and_motion": "H 66%, C 26%; bends C₄H₅O₆ groups"}, {"frequency_cm-1": 1331, "symmetry": "B", "area_percent_of_strongest": "<1", "kinetic_energy_and_motion": "H 72%, C 27%; bends C₄H₅O₆ groups"}, {"frequency_cm-1": 1334, "symmetry": "A", "area_percent_of_strongest": 2, "kinetic_energy_and_motion": "H 73%, C 25%; bends C₄H₅O₆ groups"}, {"frequency_cm-1": 1400, "symmetry": "A", "area_percent_of_strongest": 29, "kinetic_energy_and_motion": "H 57%, C 27%, O 16%; bends C₄H₅O₆ groups"}, {"frequency_cm-1": 1415, "symmetry": "B", "area_percent_of_strongest": 2, "kinetic_energy_and_motion": "H 48%, C 35%, O 18%"}, {"frequency_cm-1": 1442, "symmetry": "A", "area_percent_of_strongest": 7, "kinetic_energy_and_motion": "C 43%, H 35%, O 22%"}, {"frequency_cm-1": 1442, "symmetry": "B", "area_percent_of_strongest": 3, "kinetic_energy_and_motion": "H 78%; bends C₄H₅O₆ groups"}, {"frequency_cm-1": 1451, "symmetry": "B", "area_percent_of_strongest": 1, "kinetic_energy_and_motion": "H 53%, C 29%, O 18%; bends C₄H₅O₆ groups"}, {"frequency_cm-1": 1455, "symmetry": "A", "area_percent_of_strongest": 4, "kinetic_energy_and_motion": "H 83%; bends C₄H₅O₆ groups"}, {"frequency_cm-1": 1483, "symmetry": "A", "area_percent_of_strongest": 11, "kinetic_energy_and_motion": "H 48%, C 40%; bends C₄H₅O₆ groups"}, {"frequency_cm-1": 1489, "symmetry": "B", "area_percent_of_strongest": "<1", "kinetic_energy_and_motion": "H 44%, C 42%"}, {"frequency_cm-1": 1591, "symmetry": "A", "area_percent_of_strongest": 9, "kinetic_energy_and_motion": "C 70%, O 26%; stretches C–O antisymmetrically"}, {"frequency_cm-1": 1602, "symmetry": "B", "area_percent_of_strongest": 2, "kinetic_energy_and_motion": "C 69%, O 27%; stretches C–O antisymmetrically"}, {"frequency_cm-1": 1717, "symmetry": "A", "area_percent_of_strongest": 18, "kinetic_energy_and_motion": "C 64%, O 33%; stretches C–O"}, {"frequency_cm-1": 1729, "symmetry": "B", "area_percent_of_strongest": 2, "kinetic_energy_and_motion": "C 64%, O 33%; stretches C–O"}, {"frequency_cm-1": 2837, "symmetry": "B", "area_percent_of_strongest": 22, "kinetic_energy_and_motion": "H 92%; stretches O–H"}, {"frequency_cm-1": 2840, "symmetry": "A", "area_percent_of_strongest": 100, "kinetic_energy_and_motion": "H 93%; stretches O–H"}, {"frequency_cm-1": 3026, "symmetry": "A", "area_percent_of_strongest": 35, "kinetic_energy_and_motion": "H 92%; stretches C–H"}, {"frequency_cm-1": 3027, "symmetry": "B", "area_percent_of_strongest": 8, "kinetic_energy_and_motion": "H 92%; stretches C–H"}, {"frequency_cm-1": 3068, "symmetry": "B", "area_percent_of_strongest": 10, "kinetic_energy_and_motion": "H 92%; stretches C–H"}, {"frequency_cm-1": 3068, "symmetry": "A", "area_percent_of_strongest": 47, "kinetic_energy_and_motion": "H 92%; stretches C–H"}, {"frequency_cm-1": 3360, "symmetry": "A", "area_percent_of_strongest": 50, "kinetic_energy_and_motion": "H 94%; stretches O–H"}, {"frequency_cm-1": 3362, "symmetry": "B", "area_percent_of_strongest": 7, "kinetic_energy_and_motion": "H 94%; stretches O–H"}, {"frequency_cm-1": 3421, "symmetry": "A", "area_percent_of_strongest": 74, "kinetic_energy_and_motion": "H 94%; stretches O–H"}, {"frequency_cm-1": 3454, "symmetry": "B", "area_percent_of_strongest": 13, "kinetic_energy_and_motion": "H 94%; stretches O–H"}], "optical_modes_by_where_symmetry_allows_them": {"Raman and infrared": "47A + 46B"}, "mean_electronic_permittivity": 2.35}, "structure": {"cell": {"a": 5.027, "b": 8.22, "c": 7.407, "beta": 107.7}, "sites": [["Li", "2a", 0.0507, 0, 0.1601], ["H", "2a", 0.0974, 0.2969, 0.1384], ["H", "2a", 0.1414, 0.1765, 0.8701], ["H", "2a", 0.339, 0.7375, 0.6961], ["H", "2a", 0.3904, 0.3762, 0.6383], ["H", "2a", 0.4231, 0.031, 0.7412], ["C", "2a", 0.0151, 0.3651, 0.4764], ["C", "2a", 0.1737, 0.8143, 0.7177], ["C", "2a", 0.3021, 0.9704, 0.8224], ["C", "2a", 0.4992, 0.9221, 0.0161], ["O", "2a", 0.037, 0.7264, 0.8263], ["O", "2a", 0.0756, 0.065, 0.8373], ["O", "2a", 0.0852, 0.9346, 0.414], ["O", "2a", 0.2705, 0.3585, 0.9807], ["O", "2a", 0.2801, 0.3319, 0.5095], ["O", "2a", 0.4227, 0.9458, 0.1601]], "relaxed_in": "r²SCAN+rVV10", "starting_structure": "a measured one from the Crystallography Open Database"}, "ground_state": {"method": "r²SCAN+rVV10", "program": "dft", "energy_above_hull_meV_per_atom": 132, "magnetic_order": "none"}, "notes_on_the_results": {"notes": ["Its lines under 50 cm⁻¹ aren't counted among the strongest, in the shares or in the efficiencies. They lie close to the laser's own line, and their areas go nearly as the inverse square of an unsure frequency. As calculated, and in percent of the strongest line above 50 cm⁻¹, the area is 15 at 48 cm⁻¹.", "The line at 70 cm⁻¹ is 87% as strong as the strongest, so a small error could make them change places.", "In the vibration at 2840 cm⁻¹, with the largest move of an atom taken as 0.1 Å, the first-order changes of length include 0.00 to +0.11 Å for O–H (0.98 to 1.01 Å long, and changing most at 1.01).", "For the three strongest lines above 50 cm⁻¹, the sites with at least 15% of the kinetic energy are: H4 (93%) in the A line at 2840 cm⁻¹; O3 (42%) and O6 (24%) in the B line at 70 cm⁻¹; H2 (85%) in the A line at 3421 cm⁻¹. An element's sites are numbered in the structure's order.", "Polar modes are given at their transverse frequencies, with only the Raman area that is scattered within about 15 cm⁻¹ of those. Their longitudinal and oblique waves scatter at other frequencies, up to 3463 cm⁻¹, and are left out of the lines, the total and the shares."]}, "run_times": {"this_property": ["r²SCAN+rVV10 finite-difference Γ-point phonons with their ground state (32 atoms, 36 k-points): 5.3 min on 16 vCPUs (AMD EPYC).", "r²SCAN DFPT permittivity and Born charges with their ground state (32 atoms, 36 k-points, further k-points of its own for the field's response): 17 s on 16 vCPUs (AMD EPYC).", "r²SCAN DFPT Raman tensors and χ⁽²⁾ with their ground state (32 atoms, 18 k-points, 36-point k-mesh for the density and further k-points of its own for the field's response): 65 s on 16 vCPUs (AMD EPYC).", "Together these used 1.8 vCPU-hours."]}}